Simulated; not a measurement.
{"formula": "Ca6HfO8", "space_group": "Fm-3m", "property": "electronic permittivity and Born charges", "method": {"name": "HSE06 perturbation theory, with the ions held, on the structure from r²SCAN", "program": "dft", "known_error": "In our tests of HSE06 on 19 crystals without moments, the electronic permittivity was typically 2% from the measured one, and at worst 35% too low."}, "notes": ["The indices and the reflectance, at normal incidence, hold well below the gap and above the vibrations, and the polarisability is by Clausius and Mossotti's relation.", "Tensors have x along a and y in the plane of a and b, and a Born tensor is that of the atom at its site's listed position, with a row for each direction of the field. An element's sites are numbered in the structure's order.", "The structure's stability wasn't tested in HSE06.", "The values leave out spin–orbit coupling.", "The remaining notes are on the crystal's structure and ground state.", "The gap in r²SCAN is typically 20 to 30% too narrow, by our tests."], "values": {"electronic_permittivity": 3.2, "refractive_index": 1.79, "principal_refractive_indices": [1.79, 1.79, 1.79], "birefringence": 0.0, "reflectance_below_the_gap": 0.08, "electronic_polarisability_Å3_per_formula_unit": 21.9, "electronic_permittivity_tensor": [[3.2, 0, 0], [0, 3.2, 0], [0, 0, 3.2]], "born_charges_e": [{"site": "Ca", "mean": 2.31, "tensor": [[2.34, 0, 0], [0, 2.29, 0.62], [0, 0.62, 2.29]]}, {"site": "Hf", "mean": 4.31}, {"site": "O1", "mean": -2.25}, {"site": "O2", "mean": -2.28, "tensor": [[-2.57, 0, 0], [0, -2.13, 0], [0, 0, -2.13]]}]}, "structure": {"cell": {"a": 9.529}, "sites": [["Ca", "24d", 0, 0.25, 0.25], ["Hf", "4a", 0, 0, 0], ["O", "8c", 0.25, 0.25, 0.25], ["O", "24e", 0.2202, 0, 0]], "relaxed_in": "r²SCAN", "starting_structure": "a calculated one from the Materials Project"}, "ground_state": {"method": "r²SCAN", "program": "dft", "energy_above_hull_meV_per_atom": 12, "magnetic_order": "none"}, "run_times": {"this_property": ["HSE06 single point (15 atoms, 16 k-points): 8 s on 16 vCPUs (AMD EPYC).", "HSE06 DFPT permittivity and Born charges with their ground state (15 atoms, 16 k-points): 53 s on 16 vCPUs (AMD EPYC).", "Together these used 16 vCPU-minutes."]}}